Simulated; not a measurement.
{"series": "Knocking atoms off a rearranged form of amorphous Al₂O₃ with OH, then modified (added HCl: 4 in the cell, or 3.6 per nm²), along the normal", "what_changes": "the kicked atoms", "about": "These values are gathered from the members' own records, and the series may have further members that aren't given here. A pair of members is compared in the methods that have both. The methods disagree on it if two put it in opposite orders, each by more than any stated margin, and it's otherwise too close to tell if one is within that margin. Signs are counted likewise. A percentage is null where the mean size is within the margin. Agreement between methods doesn't show that they're right.", "quantities": [{"quantity": "the least kick that takes it off, in eV", "methods_and_checks": ["Molecular dynamics in r²SCAN in VASP, on few k-points, with each threshold found to within 3%. Where surfaces are compared, each has one site, chosen for its few bonds to the host, and beside a foreign atom if any is. It needn't be the easiest site. A group's atoms all get the same velocity, and the threshold for a recoil of just one of them could be quite different. A sample was searched again in other functionals. Three thresholds in r²SCAN were checked against electron-beam damage. A threshold's largest part is the energy to free an atom, which was checked by 24 elements' cohesive energies, without zero-point or spin–orbit terms. In r²SCAN those are a mean of 0.36 eV (6%) off, and the differences between elements 0.51 eV (25%), of which 94% have the right sign. The three thresholds meet the marks that were set beforehand, and those differences miss theirs, of 20%. Neither check has a surface of this sort, so it's unchecked."], "members": [{"member": "AlCl(OH₂) from atom 84, with 3 bonds to O", "note": "AlCl(OH)₂ leaves. Its own record lists doubts.", "r²SCAN": 10.2}, {"member": "Cl from atom 105, with 0 bonds to the rest", "note": "Its own record lists doubts.", "r²SCAN": 6.64}]}, {"quantity": "the frozen removal energy, in eV", "methods_and_checks": ["In VASP, on few k-points. The energy to take the kicked atoms far away with every atom frozen, theirs and the slab's, as single points on the r²SCAN structure. The slab and the free atoms are each neutral, and each the lowest that a few starting spins led to. The other methods start from r²SCAN's electronic states, and only rVV10 has long-range dispersion. Nothing relaxes, so it's more than a desorption energy. It can't be measured."], "members": [{"member": "AlCl(OH₂) from atom 84, with 3 bonds to O", "note": "Its own record lists doubts.", "r²SCAN": 12.11, "r²SCAN+rVV10": 12.46, "PBEsol": 11.52, "RPBE": 10.0, "HSE06": 12.06}, {"member": "Cl from atom 105, with 0 bonds to the rest", "note": "Its own record lists doubts.", "r²SCAN": 5.49, "r²SCAN+rVV10": 5.56, "PBEsol": 5.58, "RPBE": 5.1, "HSE06": 5.47}], "agreement": {"margin": 0.1, "all methods": {"on_each_member's_sign": {"agree": 2, "disagree": 0}, "on_each_pair's_order": {"agree": 1, "disagree": 0}}, "r²SCAN+rVV10 against r²SCAN": {"on_each_member's_sign": {"agree": 2, "disagree": 0}, "on_each_pair's_order": {"agree": 1, "disagree": 0}, "mean_difference": 0.21, "mean_absolute_difference_as_percent_of_the_mean_size": 2.4, "mean_absolute_difference_in_changes_between_members_as_percent_of_their_mean_size": 4.2}, "PBEsol against r²SCAN": {"on_each_member's_sign": {"agree": 2, "disagree": 0}, "on_each_pair's_order": {"agree": 1, "disagree": 0}, "mean_difference": -0.25, "mean_absolute_difference_as_percent_of_the_mean_size": 3.9, "mean_absolute_difference_in_changes_between_members_as_percent_of_their_mean_size": 10.3}, "RPBE against r²SCAN": {"on_each_member's_sign": {"agree": 2, "disagree": 0}, "on_each_pair's_order": {"agree": 1, "disagree": 0}, "mean_difference": -1.25, "mean_absolute_difference_as_percent_of_the_mean_size": 14.2, "mean_absolute_difference_in_changes_between_members_as_percent_of_their_mean_size": 26.0}, "HSE06 against r²SCAN": {"on_each_member's_sign": {"agree": 2, "disagree": 0}, "on_each_pair's_order": {"agree": 1, "disagree": 0}, "mean_difference": -0.035, "mean_absolute_difference_as_percent_of_the_mean_size": 0.4, "mean_absolute_difference_in_changes_between_members_as_percent_of_their_mean_size": 0.5}}}]}